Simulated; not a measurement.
{"formula": "V4Co5As5", "space_group": "I-4", "property": "refractive index and optical absorption", "method": {"name": "r²SCAN by independent particles, moved to HSE06's gap, without excitons, local fields, phonons or spin–orbit coupling", "program": "dft", "known_error": "In our tests on 54 crystals with direct gaps over 1.2 eV, it missed the refractive index measured below the gap by 3% on average, while Abbe numbers were about a quarter too high, and absorption near the edge was often only half the measured."}, "notes": ["The onsets share the error of HSE06's gap. In our tests on eight compounds of Cr, Fe, Co or Ni without moments, HSE06's gap was always wider than the measured one, by 0.5 to 2.3 eV, about as much as it lay above plain r²SCAN's.", "Coordinates of k are in the reciprocal axes of the conventional cell."], "caution": "Some of these results are doubtful; see the notes after them.", "values": {"refractive_index_at_long_wavelengths": 4.29, "electronic_permittivity": 18.4, "refractive_index_at_589_nm": 5.93, "refractive_index_at_589_nm_by_polarisation": {"across c": 5.97, "along c": 5.85}, "birefringence_at_long_wavelengths": 0.012, "birefringence_at_589_nm": 0.122, "abbe_number": null, "onset_of_direct_absorption_at_1_per_μm_eV": 1.94, "onset_above_band_gap_eV": 0.28, "onset_of_direct_absorption_at_10_per_μm_eV": 2.15, "direct_absorption_at_589_nm_per_μm": 7.6, "efficiency_of_an_ideal_solar_cell_0.5_μm_thick_by_direct_absorption_percent": 20.2}, "structure": {"cell": {"a": 8.567, "c": 5.46}, "sites": [["V", "8g", 0.0986, 0.201, 0.2541], ["Co", "2a", 0, 0, 0], ["Co", "8g", 0.1066, 0.7109, 0.4824], ["As", "2c", 0, 0.5, 0.25], ["As", "8g", 0.0922, 0.2115, 0.7551]], "relaxed_in": "r²SCAN", "starting_structure": "a calculated one from the Open Quantum Materials Database"}, "ground_state": {"method": "r²SCAN", "program": "dft", "energy_above_hull_meV_per_atom": 0, "magnetic_order": "none"}, "notes_on_the_results": {"notes": ["Every transition is moved up by 0.80 eV, which makes the least direct gap 1.86 eV, as in HSE06. The band gap in HSE06 is 1.65 eV, and without phonons nothing is absorbed between the two.", "The transition across r²SCAN's least direct gap, at the zone-boundary point k = (0.5, 0.5, 0), is forbidden or nearly so: its Kane energy 2|p|²/m is under 0.01 eV. The first transition at that point whose mean Kane energy is 1 eV or more lies 1.89 eV higher.", "The polarisations' onsets lie close together: their spread, from where one reaches 1 per μm to where all do, is 0.03 eV.", "Up to 9 eV, the mean ε₂, smoothed, has peaks of 33 at 2.7 eV, 26 at 4.2 eV and 8.5 at 6.7 eV.", "Light of 589 nm lies above the direct gap, so the index there is the real part of a complex one, which we haven't tested and which can change fast with the wavelength. The mean index rises by 1.0324 from 656 to 486 nm, for an Abbe number of 4.8, which doesn't count, since the crystal absorbs at or near those wavelengths.", "Sunlight (AM1.5G) offers 23.9 mA/cm² above the band gap of 1.65 eV, of which a film 500 nm thick on a mirror, with no reflection at its front, absorbs 16.3 by direct transitions. With only the radiative loss of a perfect absorber with that gap, a film's efficiency would be 20.2%.", "The remaining notes are on the crystal's structure and ground state.", "At its size, the gap in r²SCAN is typically 20 to 40% too narrow, by our tests, and can be under half the real one."]}, "run_times": {"this_property": ["HSE06 single point with band energies (14 atoms, 5×5×5 k-mesh, bands at 5 k-points): 2.0 min on 16 vCPUs (AMD EPYC).", "r²SCAN single point with independent-particle optics, 2 runs (14 atoms, 160 k-points): 59 s (1 k-point for the optics, 64 empty bands) and 14 min (88 empty bands) on 4 vCPUs (AMD EPYC).", "Together these used 91 vCPU-minutes."]}}